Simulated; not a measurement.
{"formula": "CsAlSi", "space_group": "P4/nmm", "property": "optical response and colour of a metal", "method": {"name": "r²SCAN+rVV10", "program": "dft", "known_error": "In our tests on 21 metals, its reflectance near 633 nm missed the measured one by 4 percentage points in the median, but by 19 to 28 in copper, TiN and AuAl₂, and in an earlier test by 38 in VN."}, "notes": ["The spectrum is that of independent particles, without local fields or spin–orbit coupling. The free electrons' damping isn't calculated, but taken as 0.1 eV. The transitions between bands are smeared by 0.1 eV, and their lifetimes, which would smooth peaks and dips, are left out.", "A reflectance is a flat surface's at normal incidence, and the colour is that of its mirror reflection in daylight. They and ε are means over polarisations. The film is free-standing and has that mean ε, and the sunlight is AM1.5G. The sphere is far smaller than the wavelength, and a value for a range is a mean over photon energy.", "The lowest plasmon is taken as the first energy at which ε₁ rises through zero with an ε₂ under 2, or under 5 if that zero is sharp. The strongest peak of energy loss can lie far higher."], "caution": "The crystal's structure or ground state is in some doubt; see the notes after the results.", "values": {"unscreened_plasma_energy_of_free_electrons_eV": 2.13, "least_unscreened_plasma_energy_over_polarisations_eV": 0.36, "polarisation_of_plasmon_and_onset": "across c", "lowest_plasmon_eV": 0.63, "interband_onset_eV": null, "width_of_clear_window_above_plasmon_eV": 0.0, "reflectance_percent": {"450 nm": 48, "550 nm": 39, "633 nm": 36, "650 nm": 35}, "permittivity_at_633_nm": {"ε1": 14, "ε2": 5.5}, "interband_ε2": {"0.5 eV": 0.45, "0.75 eV": 2.3, "1 eV": 6.8, "1.25 eV": 4.9, "1.5 eV": 3.2, "2 eV": 5.6, "3 eV": 18, "5 eV": 6.0}, "colour_CIELAB": {"L*": 69, "a*": -1, "b*": -9, "C*": 9}, "sunlight_absorbed_by_an_opaque_piece_percent": 63, "daylight_through_a_10_nm_film_percent": 38, "width_of_hyperbolic_range_eV": 0.28, "absorption_of_a_small_sphere_in_water_um2_per_um3": {"400 to 700 nm": 6.3, "700 to 1350 nm": 3.3}, "mean_interband_ε2_from_800_to_2500_nm": 3.9}, "structure": {"origin_choice": 2, "cell": {"a": 4.29, "c": 9.125}, "sites": [["Cs", "2c", 0.25, 0.25, 0.3541], ["Al", "2a", 0.75, 0.25, 0], ["Si", "2c", 0.25, 0.25, 0.8412]], "relaxed_in": "r²SCAN+rVV10", "starting_structure": "a calculated one from the Alexandria database"}, "ground_state": {"method": "r²SCAN+rVV10", "program": "dft", "energy_above_hull_meV_per_atom": 0, "magnetic_order": "none"}, "notes_on_the_results": {"notes": ["The free electrons' plasma energy is 2.13 eV (2.6 across c and 0.4 along c). The plasmon is given for light polarised across c, where the crystal conducts best. With the transitions between bands, the lowest plasmon lies at 0.63 eV, where that polarisation's ε₁ rises through zero and ε₂, with the free electrons' part, is 3.7. With such a loss a zero counts only if its width is under a fifth of its energy, and this one's width is 0.10 eV, which depends on the assumed damping. By axis, the lowest plasmons are: 0.63 eV across c and none under 8 eV along c.", "Up to 8 eV, the mean ε₂ of the transitions between bands has local peaks of 7.1 at 1.1 eV and 20 at 3.5 eV. For light polarised across c, the ε₂ of the transitions between bands is already over 1 at 0.3 eV, the lowest energy that is looked at, so no onset is given. But it falls under 1 higher up. Counting only energies below 5 eV, it stays there longest from 0.42 eV, and that stretch ends at 0.63 eV. It is over 1 at the plasmon, so no clear window, in which it would stay under 1, opens there.", "At 633 nm, depending on the polarisation, it reflects 37% across c and 34% along c, a contrast of 3 points.", "Between 0.5 and 5 eV, a small sphere of it in water absorbs with its most prominent peak at 0.59 eV, where its cross-section for each volume is 11 μm² per μm³ and ε is −3.6 + 3.9i for the polarisation that absorbs most. By 5 eV that cross-section has risen further, to 78. The sphere's plasmon needs ε₁ near −3.5 and a small ε₂.", "From 0.3 eV, the lowest energy that is looked at, to 0.58 eV the crystal is hyperbolic: ε₁ is negative for one polarisation and positive for another, and in both larger in size than ε₂. The loss matters least at 0.40 eV, where ε is −28 + 11i across c and 10 + 0.29i along c. Its upper end is set by the negative ε₁, and just beyond it ε is −3.6 + 3.9i across c.", "The remaining notes are on the crystal's structure and ground state.", "The crystal's relaxation moved far from the starting structure.", "The crystal's relaxation began in space group P2_1/m with 6 atoms in the primitive cell, and ended within 0.03 Å of the higher symmetry of space group P4/nmm.", "The crystal's strongest bonds, judged by their lengths, formed layers before its relaxation, and now form a three-dimensional network."]}, "run_times": {"this_property": ["r²SCAN+rVV10 single point with independent-particle optics (6 atoms, 360 k-points, 180-point k-mesh for the optics, 64 bands, k·p interpolation between the k-points): 46 s on 4 vCPUs (Intel Xeon)."]}}